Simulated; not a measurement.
{"formula": "Nb2NiRuSn2", "space_group": "I-42d", "property": "electric field gradients and quadrupole couplings", "method": {"name": "r²SCAN", "program": "our DFT code", "known_error": "In our tests on 74 crystals, 83 quadrupole couplings of various elements lay typically 10% from the measured ones, and within 25% four times in five, though small ones can be far off."}, "notes": ["The gradients are for atoms at rest. Vzz is the tensor's principal value of largest size. A coupling is the size of eQVzz/h, for the isotope's tabulated quadrupole moment Q (Stone, IAEA, INDC(NDS)-0833, 2021).", "Spin–orbit coupling is left out, which can move the gradients at and beside Sn. In our tests it moved some heavy elements' by next to nothing, and Bi's in Bi₂Se₃ by over half.", "The gradient at Ni is less sure than the known error says. In our repeats of gradients over 0.3 × 10²¹ V/m² that passed our other checks, our DFT code's and VASP's sizes differed by over a quarter at 17 of 48 sites of Ni and 12 of 44 of Ir, against 4% of all others.", "The remaining notes are on the crystal's structure and ground state.", "In an intermetallic compound, boride, carbide or silicide of a transition metal, the gap in r²SCAN can be too wide as well as too narrow."], "caution": "Some of these results are doubtful; see the notes after them.", "structure": {"cell": {"a": 6.085, "c": 12.134}, "sites": [["Nb", "8d", 0.2532, 0.25, 0.125], ["Ni", "4a", 0, 0, 0], ["Ru", "4b", 0, 0, 0.5], ["Sn", "8d", 0.7626, 0.25, 0.125]], "relaxed_in": "r²SCAN", "starting_structure": "a calculated one from the Open Quantum Materials Database"}, "values": {"sites": {"Nb": {"Vzz_1e21_V_per_m2": 3.34, "asymmetry": 0.97, "Vzz_axis": "at 89° to its shortest bond (to Ru)", "isotope": "93Nb", "quadrupole_coupling_size_MHz": 25.8, "highest_NQR_line_MHz": 3.96}, "Ni": {"Vzz_1e21_V_per_m2": -0.62, "asymmetry": 0.0, "isotope": "61Ni", "quadrupole_coupling_size_MHz": 2.42, "highest_NQR_line_MHz": 1.21}, "Ru": {"Vzz_1e21_V_per_m2": 1.46, "asymmetry": 0.0, "isotope": "101Ru", "quadrupole_coupling_size_MHz": 16.2, "highest_NQR_line_MHz": 4.87}, "Sn": {"Vzz_1e21_V_per_m2": 2.93, "asymmetry": 0.98}}}, "ground_state": {"method": "r²SCAN", "program": "our DFT code", "energy_above_hull_meV_per_atom": 0, "magnetic_order": "none"}, "notes_on_the_results": {"notes": ["By Löwdin's projections, Nb's d orbitals hold 4.21 electrons, and dxy + dx²−y² − (dxz + dyz)/2 − dz² is +0.12, with z along the axis of Vzz. These counts move charge from anions to cations, so they compare only between sites with like neighbours, and to about 0.03 electron. A positive imbalance makes Vzz more positive, but uneven p orbitals, which aren't counted, often outweigh it.", "Where the asymmetry is near 1, Vzz's sign and axis say little."]}, "run_times": {"this_property": ["Our DFT code, r²SCAN single point with electric field gradients (12 atoms, 200 k-points): 28 s on 4 vCPUs (AMD EPYC).", "Our DFT code, r²SCAN single point (12 atoms, 200 k-points): 36 s on 4 vCPUs (AMD EPYC).", "Together these used 4.3 vCPU-minutes."]}}